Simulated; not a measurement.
{"formula": "La3Pt2Cu4", "space_group": "C2/m", "property": "electric field gradients and quadrupole couplings", "method": {"name": "r²SCAN", "program": "dft", "known_error": "These runs use's own PAW data, which differ from the ground state's."}, "notes": ["The gradients are for atoms at rest. Vzz is the tensor's principal value of largest size. A coupling is the size of eQVzz/h, for the isotope's tabulated quadrupole moment Q (Stone, IAEA, INDC(NDS)-0833, 2021). A site's number counts its element's sites in the structure's order.", "Spin–orbit coupling is left out, which can move the gradients at and beside Pt. In our tests it moved some heavy elements' by next to nothing, and Bi's in Bi₂Se₃ by over half.", "We haven't compared a gradient at Pt with measurement, so the known error doesn't cover it."], "caution": "Some of these results are doubtful; see the notes after them.", "values": {"sites": {"La1": {"Vzz_1e21_V_per_m2": 3.27, "asymmetry": 0.8, "isotope": "139La", "quadrupole_coupling_size_MHz": 16.3, "highest_NQR_line_MHz": 3.25}, "La2": {"Vzz_1e21_V_per_m2": -2.4, "asymmetry": 0.07, "isotope": "139La", "quadrupole_coupling_size_MHz": 12.0, "highest_NQR_line_MHz": 2.56}, "Pt": {"Vzz_1e21_V_per_m2": 24.3, "asymmetry": 0.66, "Vzz_axis": "at 90° to its shortest bond (to Cu)"}, "Cu1": {"Vzz_1e21_V_per_m2": 6.73, "asymmetry": 0.17, "isotope": "63Cu", "quadrupole_coupling_size_MHz": 35.8, "highest_NQR_line_MHz": 18.0}, "Cu2": {"Vzz_1e21_V_per_m2": 5.93, "asymmetry": 0.45, "isotope": "63Cu", "quadrupole_coupling_size_MHz": 31.6, "highest_NQR_line_MHz": 16.3}}}, "structure": {"cell": {"a": 11.011, "b": 4.258, "c": 8.583, "beta": 108.15}, "sites": [["La", "2a", 0, 0, 0], ["La", "4i", 0.3273, 0, 0.339], ["Pt", "4i", 0.388, 0, 0.7275], ["Cu", "4i", 0.0443, 0, 0.3883], ["Cu", "4i", 0.2742, 0, 0.9475]], "relaxed_in": "r²SCAN", "starting_structure": "a calculated one from the Alexandria database"}, "ground_state": {"method": "r²SCAN", "program": "dft", "energy_above_hull_meV_per_atom": 37, "magnetic_order": "none"}, "notes_on_the_results": {"notes": ["By Löwdin's projections in the DFT code, Pt's d orbitals hold 9.11 electrons, and dxy + dx²−y² − (dxz + dyz)/2 − dz² is −0.01, with z along the axis of Vzz. These counts move charge from anions to cations, so they compare only between sites with like neighbours, and to about 0.03 electron. A positive imbalance makes Vzz more positive, but uneven p orbitals, which aren't counted, often outweigh it.", "The gradient at Pt is what is left of large parts that cancel.", "At La1, La2, Cu1 and Cu2, a coarser mesh of k-points may change the gradient by up to a quarter, or by 0.04 × 10²¹ V/m² where it is small.", "Where the asymmetry is near 1, Vzz's sign and axis say little."]}, "run_times": {"this_property": ["r²SCAN single point with electric field gradients (9 atoms, 2,304 k-points): 1.9 min on 16 vCPUs (Intel Xeon).", "r²SCAN single point with electric field gradients on a coarser k-mesh as a check (9 atoms, 960 k-points): 3.7 min on 4 vCPUs (Intel Xeon).", "r²SCAN single point (9 atoms, 480 k-points): 20 s on 16 vCPUs (AMD EPYC).", "Together these used 51 vCPU-minutes."]}}